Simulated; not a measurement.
{"formula": "Mg3CoRh2Sn3", "space_group": "P-62m", "property": "orbital make-up of the electronic states", "method": {"name": "r²SCAN, with Löwdin's projections of the states", "program": "our DFT code", "known_error": "In our tests on 61 crystals, our DFT code and VASP agreed within 0.05 eV on a centre and 1 point on a share nine times in ten, but another choice of orbitals often changes a share by 10 to 60% of itself, and typically moves a centre by 0.1 eV, or by 0.3 for an early metal's d and 0.7 for a metal's p."}, "notes": ["Our DFT code projects the states on free atoms' orbitals, made orthogonal by Löwdin's method, and our own script averages over energy, so counts and shares are approximate.", "A shell's centre is the mean energy of the middle 80% of its filled states, over all its element's atoms, and its marks are the means around their 10% and 90% points. Its count includes its share of the bonds, so a formally empty shell has one too.", "Energies are from the Fermi level, and states are counted down to −12 eV, or −17 for Sn 5s and Sn 5p. A shell may have gaps between its marks, so its centre is a mean and needn't be a level. Weight in a distant band can pull a mark far out, and the centre too.", "Densities of states are of both spins, and are converged to about 5%, except beside narrow peaks and in dips. Those at the Fermi level are averaged over about 0.1 eV, so beside a steep edge they take in its tail.", "The rest of the states lies in shells that aren't named, such as most elements' outer s, or in no orbital, as between the atoms. Most metals' empty p shells aren't projected on, so their neighbours' counts and shares take in part of that weight.", "These states are calculated without spin–orbit coupling, which would split Sn 5p.", "The remaining notes are on the crystal's structure and ground state.", "r²SCAN puts the magnetic metals Cr, Fe and Co too low in energy beside many of their compounds, so one that has been made can seem unstable, most of all where that element is among its competing phases.", "r²SCAN can give a metal moments that are too large, or that the real one lacks, and can choose the wrong order."], "caution": "The crystal's structure or ground state is in some doubt; see the notes after the results.", "values": {"filled_shells": {"Co 3d": {"electrons_per_atom": 8.0, "centre_eV": -1.77, "lower_mark_eV": -3.3, "upper_mark_eV": -0.7}, "Rh 4d": {"electrons_per_atom": 8.7, "centre_eV": -2.16, "lower_mark_eV": -3.7, "upper_mark_eV": -1.0}, "Sn 5s": {"electrons_per_atom": 1.5, "centre_eV": -7.74, "lower_mark_eV": -9.9, "upper_mark_eV": -2.8}, "Sn 5p": {"electrons_per_atom": 3.1, "centre_eV": -3.44, "lower_mark_eV": -6.6, "upper_mark_eV": -0.7}}, "states_at_the_fermi_level_per_eV_per_atom": 0.42, "mean_states_per_eV_per_atom_in_ranges_from_the_fermi_level": {"−1.5 to 0 eV": 0.8, "−0.3 to 0 eV": 0.49, "0 to 0.3 eV": 0.36, "0 to 1.5 eV": 0.37}, "shares_at_the_fermi_level_percent": {"Sn 5p": 28, "Rh 4d": 24, "Co 3d": 22, "Sn 5s": 5, "the rest": 22}, "states_at_the_fermi_level_per_eV_per_atom_of_its_element": {"Co 3d": 0.83, "Rh 4d": 0.45, "Sn 5s": 0.066, "Sn 5p": 0.35}}, "structure": {"cell": {"a": 7.45, "c": 3.271}, "sites": [["Mg", "3f", 0.3886, 0, 0], ["Co", "1a", 0, 0, 0], ["Rh", "2d", "1/3", "2/3", 0.5], ["Sn", "3g", 0.7243, 0, 0.5]], "relaxed_in": "r²SCAN", "starting_structure": "a calculated one from the Alexandria database"}, "ground_state": {"method": "r²SCAN", "program": "our DFT code", "energy_above_hull_meV_per_atom": 72, "magnetic_order": "ferromagnetic", "kind_of_order_is_decided_in_this_method": false}, "notes_on_the_results": {"notes": ["Within 1.5 eV of the Fermi level the density of states, per eV and atom and averaged over about 0.1 eV, is highest (1.43) at −1.35 eV. It stays above half of that from −2.98 to −0.98 eV, which reaches beyond those 1.5 eV. Within 1.5 eV of the Fermi level it is lowest (0.26) at +1.45 eV.", "The remaining notes are on the crystal's structure and ground state.", "The magnetic order is undecided, since the lowest states are too close to rank with confidence."]}, "run_times": {"this_property": ["Our DFT code, r²SCAN single point with density of states (9 atoms, 396 k-points, 2,000-point k-mesh for the density of states, spin-polarised): 62 s on 16 vCPUs (AMD EPYC)."]}}